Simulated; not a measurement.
{"material": "amorphous Hf₅₈Si₄₂ oxynitride with 6% N", "family": "amorphous high-κ oxides", "design": {"base": "Hf", "second": "Si", "second_percent": 42, "third": null, "third_percent": 0, "fourth": null, "fourth_percent": 0, "nitrogen": 6}, "nominal_atomic_percent": {"Hf": 19.72, "N": 3.96, "O": 62.05, "Si": 14.28}, "method": "The learned potential PET-MAD-S 1.6 cooled 6 melts of about 100 atoms (starting temperature 4300 to 4500 K) at 95 to 98 K/ps, with its pressure corrected to DFT's, to 45% of their starting temperature, and then to 300 K in a few ps. r²SCAN+rVV10 then relaxed each glass's atoms and volume at 0 K. Springs kept the hot anions from pairing. So fast a quench leaves more disorder than a real glass has, and the composition may really crystallise or unmix. VASP then calculated the cells in r²SCAN+rVV10 at one k-point, without spin. A cell counts as relaxed if no force is over 0.15 eV/Å. A learned potential proposes how the ions follow a strain or a field, and directions in which it slides are pinned. That can leave one cell's modulus a fifth too high. The moduli are Voigt's averages, an upper bound. Neighbours are counted within 1.32 times the cation's usual distance to its three nearest anions, and their means are over the cations. The mean bond length averages each kind of bond's median. The formation energy is from the elements' crystals and molecules, whose runs had their own cutoff and k-meshes, with no correction. The electrons' responses are plain r²SCAN's. The spectrum is of independent electrons on a finer mesh, with the empty bands raised by HSE06's shift. Tauc's line is fitted where α is 30,000 to 200,000 per cm, and no gap is given where it ends well below the cells' lowest transitions. The index is at 633 nm, from ε∞ in a finite field, with that spectrum's dispersion.", "check_against_measurements": {"summary": "Against measurements on dense films and bulk glasses of oxides and oxynitrides, this method's mean error, and its root-mean-square error in a change, were: density 1% low and 5% (45 cases); Young's modulus 18% low and 21% (29 cases); index 1% high and 3% (34 cases); dielectric constant κ 3% low and 37% (76 cases); Tauc gap 13% low and 23% (31 cases, and 1 with no value). Over amorphous materials of all sorts, they were 1% high and 2% for 50 bond lengths, and 1% high and 13% for 53 coordination numbers. No formation energy or thermal conductivity was compared.", "properties": {"density": {"bar": "met", "least_change_taken_as_resolved": "12%"}, "Young's modulus": {"bar": "missed, with an error in a change of 21% (23% among films), against a bar of 11% and 64% for predicting no change", "least_change_taken_as_resolved": "26%"}, "refractive index": {"bar": "missed, with an error in a change of 4.1% among films, against a bar of 3.5% and 19% for predicting no change", "least_change_taken_as_resolved": "7%"}, "dielectric constant κ": {"bar": "missed, with an error in a change of 37% (45% among films), against a bar of 15% and 90% for predicting no change", "least_change_taken_as_resolved": "57%"}, "Tauc gap": {"bar": "missed, with an error in a change of 23%, against a bar of 9% and 39% for predicting no change", "least_change_taken_as_resolved": "26%"}, "mean bond length": {"bar": "missed, with an error in a change of 2.7% among films, against a bar of 2% and 22% for predicting no change", "least_change_taken_as_resolved": "4%"}, "mean coordination number": {"bar": "missed, with an error in a change of 13% (15% among films), against a bar of 10% and 69% for predicting no change", "least_change_taken_as_resolved": "17%"}}}, "density_g_per_cm3": {"mean": 6.421, "standard_error": 0.112, "cells": 6}, "youngs_modulus_gpa": {"mean": 121.454, "standard_error": 4.509, "cells": 6}, "refractive_index": {"mean": 1.888, "standard_error": 0.017, "cells": 4}, "static_dielectric_constant": {"mean": 11.44, "standard_error": 0.745, "cells": 4}, "tauc_gap_ev": {"mean": 4.89, "standard_error": 0.271, "cells": 4}, "mean_coordination": {"mean": 5.244, "standard_error": 0.046, "cells": 6}, "mean_bond_length_angstrom": {"mean": 1.957, "standard_error": 0.003, "cells": 6}, "formation_energy_ev_per_atom": {"mean": -3.237, "standard_error": 0.003, "cells": 6}, "reuss_lower_bound_on_youngs_modulus_gpa": 115.09, "neighbours": {"Hf": {"N": {"number": 0.412, "median_distance_angstrom": 2.181}, "O": {"number": 5.689, "median_distance_angstrom": 2.104}}, "N": {"Hf": {"number": 2.042, "median_distance_angstrom": 2.181}, "Si": {"number": 1.333, "median_distance_angstrom": 1.698}}, "O": {"Hf": {"number": 1.81, "median_distance_angstrom": 2.104}, "Si": {"number": 0.848, "median_distance_angstrom": 1.633}}, "Si": {"N": {"number": 0.372, "median_distance_angstrom": 1.698}, "O": {"number": 3.686, "median_distance_angstrom": 1.633}}}, "spectrum": {"note": "Near and below the gap it includes the defect states that so fast a quench leaves.", "photon_energy_ev": [3.9, 4.4, 4.9, 5.4, 5.9, 6.4, 6.9, 7.4, 7.9], "epsilon_2": [0.0, 0.004, 0.046, 0.082, 0.422, 0.852, 1.615, 2.628, 3.277]}, "notes_on_the_results": {"remarks": ["HSE06's highest filled and lowest empty levels at Γ, which may be a defect's, lie 4.96, 5.24, 4.28, 4.42 eV apart in the cells. It puts the six levels on each side of the gap 1.05 eV further apart, on average, than r²SCAN does.", "Tauc's line is fitted to the cells' mean r²SCAN spectrum of independent electrons, raised by that much, where α is 30,000 to 200,000 cm⁻¹. α first reaches 10,000 cm⁻¹ at 5.40 eV and 100,000 cm⁻¹ at 6.30 eV.", "The cells' own indices are 1.888, 1.865, 1.936, 1.863, and those cells' mean density is 6.494 g/cm³."]}, "run_times": ["melt and quench on the learned potential PET-MAD-S 1.6 (with VASP's single points, to correct its pressure), 6 runs (97 to 103 atoms): 8,288 to 8,745 s each on 4 vCPUs (AMD EPYC).", "r²SCAN+rVV10 relaxation in VASP, 6 runs (97 to 103 atoms): 255 to 642 s each on 16 vCPUs (AMD EPYC, Intel Xeon).", "r²SCAN response to a field in VASP, 4 runs (100 to 103 atoms): 965 to 2,135 s each on 16 vCPUs (AMD EPYC, Intel Xeon).", "r²SCAN+rVV10 force constants in VASP, 4 runs (100 to 103 atoms): 779 to 1,253 s each on 16 vCPUs (AMD EPYC).", "r²SCAN+rVV10 elastic constants in VASP, 6 runs (97 to 103 atoms): 756 to 2,100 s each on 16 vCPUs (AMD EPYC, Intel Xeon).", "HSE06 levels in VASP, 4 runs (100 to 103 atoms): 124 to 322 s each on 16 vCPUs (Intel Xeon).", "r²SCAN optical spectrum in VASP, 4 runs (100 to 103 atoms): 471 to 1,011 s each on 16 vCPUs (AMD EPYC, Intel Xeon)."]}